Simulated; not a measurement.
{"material": "amorphous SiO₂/largely crystalline HfO₂ with an oxide layer of 75% Sn and 25% Mg", "family": "dipole layers between amorphous silica and largely crystalline hafnia", "design": {"dopant": "Sn", "codopant": "Mg", "share": 25}, "added_cations_1e14_per_cm2": {"Mg": 1.81, "Sn": 5.44}, "method": "Learned potentials made this structure. NEP89 quenched the two films, and PET-MAD relaxed them, and then, with every mass set to 25 u, melted the middle of the stack at 5000 K, held it at 3200 K for 4.5 ps, cooled it to 1400 K in 9 ps and then to 100 K, and relaxed it. r²SCAN at 500 eV (PAW, Γ point, dipole correction) then relaxed it for up to 12 steps, towards 0.12 eV/Å. Atoms tagged 0 stayed where the potentials put them, and those tagged 2 moved as one body. The undoped stacks' and crystalline oxides' values were calculated beforehand in the DFT code, with the same PAW files. A threshold shift is the vacuum step of a blank, which is the same stack with a layer of HfO₂, less this stack's.", "check_against_measurements": "This method missed its check: for six elements, differences between mean shifts were 0.32 V off, where 0.25 was allowed and predicting no change gives 0.44. That supports a large change's direction, and not its size. The other quantities are unchecked. No measured shift was compared for Sn.", "limits": "There is no silicon channel, gate metal or fixed charge, and the layer was put at the interface by hand. The potentials have no explicit long-range electrostatics. PET-MAD's energies favour large dipoles more than r²SCAN's do, so it probably exaggerates differences between layers. The slab's free faces can set its gap. The melt's height is fixed by an assumed volume for each oxide, which the added thickness mostly repeats.", "note": "This is one small glass. Its step scatters from glass to glass by 0.6 to 1.2 V, depending on the layer, so only the mean of many is a prediction. A state's shares are as the DFT code divides it among the atoms, and another division would give other shares.", "zero_of_the_shifts": "The blank only adds HfO₂ to HfO₂, which should shift nothing, yet its vacuum step lies 0.26 ± 0.05 V from that of the stack with no layer, for an unknown cause. So the zero of these shifts is unsure by about that much, and those from the blank were mostly more negative than the measured ones. This layer's mean shift is negative from the blank and positive from the stack with no layer, so the calculation doesn't show which way it moves a threshold.", "threshold_shift_of_all_cells_V": {"mean": -0.098, "standard_error": 0.077, "cells": 116, "mean_from_the_stack_with_no_layer": 0.179}, "r2SCAN": {"vacuum_step_hafnia_less_silica_eV": -0.445, "slab_gap_eV": 3.596, "highest_filled_state_shares": {"Si": 0.0, "O": 0.95, "Hf": 0.03, "Mg": 0.0, "Sn": 0.02}, "lowest_empty_state_shares": {"Si": 0.05, "O": 0.62, "Hf": 0.04, "Mg": 0.01, "Sn": 0.27}, "threshold_shift_V": -0.96, "largest_force_left_eV_per_angstrom": 0.112, "dopants": {"Mg": {"effective_coordination_number": 4.47, "oxygen_bond_angstrom": 2.034, "share_of_its_oxygens_on_Si": 0.44, "share_of_its_oxygens_on_Hf": 0.89}, "Sn": {"effective_coordination_number": 4.69, "oxygen_bond_angstrom": 2.0, "share_of_its_oxygens_on_Si": 0.36, "share_of_its_oxygens_on_Hf": 0.64}}, "Si_O_Si_bridges": 40, "oxygens_on_one_Si": 16, "O_O_bonds": 0}, "structure_from_the_learned_potentials": {"cell_angstrom": [10.5, 10.5, 29.0], "elements": "Si O Si O O Si Si O Si O O O O Si O Si O O O O Si O Si O O Si Si Si O O O O Si O O Si O O O Si O O O Si O Si O O O O O O O Si Si O O O O O O O Si Si Si O Si O O Si O O O Hf O O O Hf Hf O Hf O O O O O O O O O O Hf O O O Hf O O O Hf O O O O O Hf O O O Hf O Hf O Hf Hf O Hf O O O O O Hf Hf O Hf Hf O O O Hf O Hf Hf O O Hf O O O Hf O Hf Hf O Mg O O Sn O O O O O O O Sn Sn O Sn O Mg O Sn O Sn", "tags": "0000110001101111111110100001111010101101010011010100110011100000000011001221112122121221222111111121221122212212212212111222111122122112212221111111111111111111111111", "positions_angstrom": [[4.75, 7.036, 8.777], [2.42, 5.132, 6.032], [0.911, 1.338, 6.296], [9.968, 1.146, 5.527], [6.958, 1.131, 9.969], [7.698, 6.075, 9.283], [4.015, 5.354, 6.409], [6.361, 6.863, 8.987], [9.177, 10.267, 5.96], [10.487, 8.795, 9.849], [3.472, 5.729, 16.651], [8.077, 5.046, 8.13], [6.922, 6.777, 12.708], [3.581, 1.067, 10.748], [7.77, 5.333, 10.727], [9.14, 8.24, 10.553], [0.876, 3.931, 10.693], [9.331, 7.185, 11.804], [4.468, 0.767, 9.436], [2.188, 8.101, 10.107], [1.569, 4.794, 9.469], [4.184, 5.686, 8.018], [2.026, 9.215, 11.39], [8.884, 2.545, 8.242], [4.571, 6.675, 5.621], [6.017, 2.934, 6.384], [1.333, 4.062, 6.625], [7.476, 1.228, 14.013], [0.837, 8.974, 12.434], [3.38, 8.841, 12.336], [2.226, 0.16, 10.73], [9.097, 10.41, 7.6], [8.221, 5.998, 12.152], [2.568, 8.235, 5.64], [3.099, 2.597, 10.637], [8.727, 3.839, 7.269], [8.143, 9.432, 10.968], [4.318, 0.934, 12.163], [7.56, 3.459, 6.18], [8.219, 4.354, 17.966], [10.188, 4.301, 6.632], [5.874, 0.879, 14.029], [1.618, 2.688, 5.79], [0.97, 7.788, 8.993], [0.86, 6.168, 9.06], [8.159, 0.568, 10.923], [4.386, 8.223, 7.717], [8.043, 1.118, 12.449], [6.209, 0.022, 7.636], [9.533, 0.927, 10.088], [0.701, 8.116, 7.458], [10.209, 9.089, 5.44], [8.82, 4.927, 13.149], [2.348, 3.76, 11.441], [6.171, 10.5, 6.006], [0.667, 1.459, 7.896], [4.582, 10.024, 15.931], [2.909, 5.102, 10.508], [4.538, 7.354, 10.315], [5.818, 1.536, 5.545], [7.659, 10.104, 5.43], [1.819, 3.884, 8.146], [4.148, 8.184, 6.094], [5.887, 1.155, 8.746], [1.2, 8.951, 6.154], [4.926, 4.071, 5.992], [9.696, 1.158, 8.486], [5.078, 9.391, 5.505], [8.728, 7.307, 9.298], [5.95, 6.843, 14.001], [1.77, 10.483, 6.166], [5.759, 2.565, 7.955], [9.637, 0.212, 18.894], [4.287, 2.444, 23.145], [0.287, 9.447, 21.557], [6.614, 4.138, 20.053], [2.966, 1.062, 14.422], [6.215, 2.244, 19.331], [6.953, 7.693, 22.043], [8.394, 2.883, 18.696], [4.29, 5.942, 23.144], [3.144, 0.694, 23.567], [7.205, 0.62, 19.953], [5.586, 7.692, 23.515], [0.829, 0.15, 16.1], [0.289, 5.946, 21.557], [5.538, 9.446, 21.559], [1.367, 5.972, 17.935], [0.334, 4.193, 23.512], [8.063, 2.443, 21.754], [8.066, 5.944, 21.752], [2.553, 7.534, 17.306], [1.953, 3.864, 15.816], [1.623, 7.706, 19.958], [4.624, 0.852, 19.437], [2.311, 4.111, 17.917], [1.936, 6.286, 12.806], [5.722, 8.407, 14.397], [8.394, 4.194, 23.565], [0.141, 6.257, 19.501], [5.535, 2.445, 21.558], [3.145, 7.694, 23.566], [4.024, 4.279, 19.037], [0.587, 5.644, 14.753], [0.284, 2.442, 21.554], [9.539, 2.442, 23.142], [3.143, 4.194, 23.57], [2.924, 2.069, 17.211], [5.585, 4.193, 23.514], [9.542, 9.443, 23.145], [4.236, 7.243, 18.826], [9.538, 5.942, 23.142], [0.337, 0.695, 23.514], [5.385, 5.612, 19.314], [1.702, 4.194, 22.041], [2.815, 9.445, 21.755], [2.844, 5.305, 14.774], [5.538, 5.943, 21.557], [6.617, 4.844, 17.728], [6.657, 7.866, 19.91], [1.151, 4.171, 19.794], [8.396, 0.696, 23.569], [4.289, 9.444, 23.144], [6.952, 0.694, 22.044], [2.348, 7.543, 15.226], [0.768, 9.452, 19.272], [4.837, 9.092, 19.522], [9.02, 5.461, 18.758], [2.812, 2.445, 21.756], [2.816, 5.943, 21.755], [6.285, 3.913, 15.788], [5.585, 0.695, 23.516], [1.702, 0.693, 22.04], [4.318, 10.12, 13.922], [6.018, 9.598, 18.062], [8.064, 9.444, 21.761], [1.704, 7.694, 22.041], [1.402, 0.802, 19.906], [8.395, 7.691, 23.569], [0.336, 7.695, 23.513], [6.951, 4.194, 22.041], [8.559, 4.261, 16.36], [8.003, 9.324, 19.086], [10.404, 2.154, 19.36], [0.602, 2.775, 17.683], [4.13, 2.441, 13.574], [10.47, 2.431, 14.495], [7.473, 2.788, 14.538], [9.719, 4.194, 14.723], [2.74, 3.777, 12.971], [0.707, 8.522, 17.448], [4.486, 6.238, 13.45], [4.568, 3.822, 14.879], [6.456, 5.823, 15.129], [3.104, 9.451, 18.294], [9.573, 8.094, 19.56], [0.751, 7.519, 13.877], [9.75, 9.57, 16.054], [8.105, 0.153, 15.08], [4.241, 0.681, 17.476], [5.817, 2.213, 17.327], [6.566, 9.436, 16.03], [9.642, 8.202, 14.678], [1.523, 1.904, 15.673], [8.222, 8.971, 17.127], [3.507, 6.813, 11.792]]}, "structure_after_r2SCAN": {"cell_angstrom": [10.5, 10.5, 29.0], "elements": "Si O Si O O Si Si O Si O O O O Si O Si O O O O Si O Si O O Si Si Si O O O O Si O O Si O O O Si O O O Si O Si O O O O O O O Si Si O O O O O O O Si Si Si O Si O O Si O O O Hf O O O Hf Hf O Hf O O O O O O O O O O Hf O O O Hf O O O Hf O O O O O Hf O O O Hf O Hf O Hf Hf O Hf O O O O O Hf Hf O Hf Hf O O O Hf O Hf Hf O O Hf O O O Hf O Hf Hf O Mg O O Sn O O O O O O O Sn Sn O Sn O Mg O Sn O Sn", "tags": "0000110001101111111110100001111010101101010011010100110011100000000011001221112122121221222111111121221122212212212212111222111122122112212221111111111111111111111111", "positions_angstrom": [[4.75, 7.036, 8.777], [2.42, 5.132, 6.032], [0.911, 1.338, 6.296], [9.968, 1.146, 5.527], [6.939, 1.11, 9.964], [7.689, 6.067, 9.273], [4.015, 5.354, 6.409], [6.361, 6.863, 8.987], [9.177, 10.267, 5.96], [10.482, 8.773, 9.86], [3.25, 5.556, 16.474], [8.077, 5.046, 8.13], [6.811, 6.726, 12.602], [3.485, 1.031, 10.637], [7.737, 5.283, 10.68], [9.129, 8.202, 10.559], [0.737, 3.902, 10.592], [9.279, 7.118, 11.798], [4.432, 0.776, 9.363], [2.184, 8.067, 10.072], [1.481, 4.795, 9.432], [4.184, 5.686, 8.018], [1.904, 9.214, 11.325], [8.884, 2.545, 8.242], [4.571, 6.675, 5.621], [6.017, 2.934, 6.384], [1.333, 4.062, 6.625], [7.342, 1.11, 13.937], [0.712, 8.984, 12.356], [3.24, 8.793, 12.252], [2.138, 0.114, 10.588], [9.097, 10.41, 7.6], [8.128, 5.942, 12.115], [2.568, 8.235, 5.64], [2.969, 2.55, 10.554], [8.727, 3.839, 7.269], [8.117, 9.389, 10.923], [4.194, 0.874, 12.056], [7.56, 3.459, 6.18], [7.968, 4.182, 17.762], [10.188, 4.301, 6.632], [5.765, 0.672, 13.914], [1.618, 2.688, 5.79], [0.97, 7.788, 8.993], [0.807, 6.175, 9.025], [8.14, 0.522, 10.899], [4.386, 8.223, 7.717], [7.993, 1.037, 12.415], [6.209, 0.022, 7.636], [9.516, 0.902, 10.078], [0.701, 8.116, 7.458], [10.209, 9.089, 5.44], [8.645, 4.824, 13.091], [2.185, 3.687, 11.355], [6.171, 10.5, 6.006], [0.667, 1.459, 7.896], [4.345, 9.86, 15.765], [2.808, 5.038, 10.464], [4.518, 7.293, 10.315], [5.818, 1.536, 5.545], [7.659, 10.104, 5.43], [1.819, 3.884, 8.146], [4.148, 8.184, 6.094], [5.887, 1.155, 8.746], [1.2, 8.951, 6.154], [4.926, 4.071, 5.992], [9.696, 1.158, 8.486], [5.078, 9.391, 5.505], [8.734, 7.284, 9.293], [5.771, 6.728, 13.842], [1.77, 10.483, 6.166], [5.759, 2.565, 7.955], [9.394, 0.012, 18.55], [4.043, 2.25, 22.849], [0.042, 9.253, 21.261], [6.382, 3.957, 19.761], [2.771, 0.946, 14.265], [5.987, 2.067, 19.065], [6.708, 7.499, 21.746], [8.118, 2.672, 18.409], [4.045, 5.748, 22.848], [2.899, 0.5, 23.271], [6.974, 0.428, 19.668], [5.342, 7.498, 23.218], [0.618, -0.003, 15.89], [0.044, 5.752, 21.26], [5.293, 9.252, 21.262], [1.081, 5.778, 17.651], [0.09, 3.999, 23.215], [7.818, 2.249, 21.457], [7.821, 5.75, 21.455], [2.316, 7.353, 17.122], [1.689, 3.732, 15.591], [1.4, 7.516, 19.648], [4.394, 0.656, 19.19], [2.072, 3.945, 17.707], [1.726, 6.246, 12.599], [5.512, 8.282, 14.234], [8.149, 4.0, 23.268], [-0.119, 6.091, 19.223], [5.29, 2.251, 21.262], [2.901, 7.5, 23.27], [3.79, 4.128, 18.806], [0.414, 5.572, 14.575], [0.039, 2.248, 21.258], [9.294, 2.248, 22.845], [2.898, 4.0, 23.273], [2.667, 1.949, 17.005], [5.34, 3.999, 23.218], [9.297, 9.249, 22.849], [3.983, 7.081, 18.567], [9.294, 5.748, 22.846], [0.092, 0.501, 23.218], [5.152, 5.465, 19.068], [1.458, 4.0, 21.745], [2.571, 9.251, 21.458], [2.637, 5.188, 14.602], [5.293, 5.749, 21.261], [6.385, 4.699, 17.485], [6.403, 7.645, 19.63], [0.926, 3.968, 19.52], [8.151, 0.502, 23.273], [4.045, 9.25, 22.847], [6.708, 0.5, 21.747], [2.188, 7.42, 15.037], [0.533, 9.279, 19.005], [4.586, 8.926, 19.257], [8.742, 5.238, 18.634], [2.568, 2.251, 21.46], [2.572, 5.749, 21.458], [6.058, 3.783, 15.596], [5.341, 0.501, 23.22], [1.457, 0.499, 21.743], [4.163, 10.008, 13.789], [5.801, 9.401, 17.827], [7.82, 9.25, 21.464], [1.459, 7.5, 21.744], [1.141, 0.631, 19.612], [8.15, 7.497, 23.272], [0.092, 7.501, 23.216], [6.707, 4.0, 21.744], [8.386, 4.186, 16.183], [7.752, 9.118, 18.828], [10.136, 1.959, 19.074], [0.32, 2.601, 17.406], [3.9, 2.332, 13.438], [10.242, 2.305, 14.274], [7.262, 2.666, 14.414], [9.608, 4.091, 14.623], [2.489, 3.673, 12.892], [0.457, 8.336, 17.191], [4.328, 6.102, 13.263], [4.353, 3.712, 14.693], [6.241, 5.711, 14.973], [2.831, 9.3, 18.068], [9.336, 7.901, 19.3], [0.57, 7.45, 13.731], [9.535, 9.418, 15.917], [7.96, 0.06, 15.023], [3.953, 0.545, 17.255], [5.54, 2.062, 17.081], [6.358, 9.3, 15.85], [9.437, 8.134, 14.459], [1.273, 1.758, 15.466], [7.991, 8.705, 16.893], [3.336, 6.78, 11.683]]}, "run_times": ["melt and quench of 2 cells with the learned potential PET-MAD, 64 runs (166 atoms): 2,126 to 6,181 s each on 4 vCPUs (AMD EPYC, Intel Xeon).", "r²SCAN relaxation, 127 runs (166 atoms): 137 to 1,280 s each on 16 vCPUs (AMD EPYC, Intel Xeon).", "HSE06 single point, 4 runs (166 atoms): 487 to 764 s each on 16 vCPUs (AMD EPYC, Intel Xeon)."]}